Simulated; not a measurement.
{"formula": "Mg3Cu8Ge", "space_group": "R3m", "property": "optical response and colour of a metal", "method": {"name": "r²SCAN", "program": "dft", "known_error": "In our tests on 21 metals, its reflectance near 633 nm missed the measured one by 4 percentage points in the median, but by 19 to 28 in copper, TiN and AuAl₂, and in an earlier test by 38 in VN."}, "notes": ["The spectrum is that of independent particles, without local fields or spin–orbit coupling. The free electrons' damping isn't calculated, but taken as 0.1 eV. The transitions between bands are smeared by 0.1 eV, and their lifetimes, which would smooth peaks and dips, are left out.", "A reflectance is a flat surface's at normal incidence, and the colour is that of its mirror reflection in daylight. They and ε are means over polarisations. The film is free-standing and has that mean ε, and the sunlight is AM1.5G. The sphere is far smaller than the wavelength, and a value for a range is a mean over photon energy.", "r²SCAN puts the filled d bands of Cu too high, so any transitions from them begin too low, in a true metal by some tenths of an eV.", "The lowest plasmon is taken as the first energy at which ε₁ rises through zero with an ε₂ under 2, or under 5 if that zero is sharp. The strongest peak of energy loss can lie far higher. Over 8 eV ε₁ often grazes zero, so the plasmon can be many eV wide, and another zero could have counted. Its energy hasn't been tested against measurement."], "values": {"unscreened_plasma_energy_of_free_electrons_eV": 4.83, "least_unscreened_plasma_energy_over_polarisations_eV": 4.66, "polarisation_of_plasmon_and_onset": "none, as they are those of the mean ε", "lowest_plasmon_eV": 12.96, "interband_onset_eV": null, "reflectance_percent": {"450 nm": 64, "550 nm": 69, "633 nm": 69, "650 nm": 69}, "permittivity_at_633_nm": {"ε1": -13, "ε2": 20}, "interband_ε2": {"0.5 eV": 182, "0.75 eV": 78, "1 eV": 37, "1.25 eV": 27, "1.5 eV": 18, "2 eV": 19, "3 eV": 9.2, "5 eV": 5.2}, "plasmonic_quality_−ε1/ε2_at_633_nm": 0.64, "colour_CIELAB": {"L*": 86, "a*": -1, "b*": 4, "C*": 4}, "sunlight_absorbed_by_an_opaque_piece_percent": 27, "daylight_through_a_10_nm_film_percent": 24, "width_of_hyperbolic_range_eV": 0.0, "absorption_of_a_small_sphere_in_water_um2_per_um3": {"400 to 700 nm": 17, "700 to 1350 nm": 3.8}, "mean_interband_ε2_from_800_to_2500_nm": 57}, "structure": {"cell": {"a": 4.878, "c": 24.053}, "sites": [["Mg", "3a", 0, 0, 0], ["Mg", "3a", 0, 0, 0.1262], ["Mg", "3a", 0, 0, 0.5044], ["Cu", "3a", 0, 0, 0.3144], ["Cu", "3a", 0, 0, 0.8144], ["Cu", "9b", 0.1666, 0.8334, 0.3977], ["Cu", "9b", 0.1668, 0.8332, 0.8974], ["Ge", "3a", 0, 0, 0.628]], "relaxed_in": "r²SCAN", "starting_structure": "a calculated one from the Alexandria database"}, "ground_state": {"method": "r²SCAN", "program": "dft", "energy_above_hull_meV_per_atom": 63, "magnetic_order": "none"}, "notes_on_the_results": {"notes": ["The free electrons' plasma energy is 4.83 eV (4.7 across c and 5.1 along c). With the transitions between bands, the lowest plasmon lies at 12.96 eV, where the mean ε₁ rises through zero and ε₂, with the free electrons' part, is 1.0.", "The mean ε₂ of the transitions between bands is already over 1 at 0.3 eV, the lowest energy that is looked at, so no onset is given. A clear window, in which it stays under 1 just above the plasmon, is looked for only where the plasmon lies under 5 eV.", "At 633 nm, depending on the polarisation, it reflects 70% across c and 66% along c, a contrast of 4 points.", "The absorption of a small sphere of it in water has no strong, clear peak between 0.5 and 5 eV, but rises to 102 μm² per μm³ by 5 eV. The sphere's plasmon needs ε₁ near −3.5 and a small ε₂."]}, "run_times": {"this_property": ["r²SCAN single point with independent-particle optics (12 atoms, 392 k-points, 151 bands, k·p interpolation between the k-points): 1.8 min on 4 vCPUs (AMD EPYC)."]}}